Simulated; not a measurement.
{"formula": "GaN", "crystal": "GaN", "space_group": "P6_3mc", "property": "how much a point defect lowers the lattice thermal conductivity", "of": {"defect": "Cr on Ga's site", "site": "2b (0.3333, 0.6667, 0)", "charge": 1, "unpaired_electrons": 2, "guest's_distance_from_that_site_in_r²SCAN_Å": 0.02, "masses_amu": {"Cr": 52.0, "Ga": 69.7}, "1e20_per_cm3_as_percent_of_the_atoms": 0.11}, "series": ["Defects on Ga's site in GaN, at a charge of +1, as scatterers of heat", "Cr on Ga's site in GaN, at each charge, as a scatterer of heat", "Cr on Ga's site in different crystals, at a charge of +1, as a scatterer of heat"], "method": {"programs": "VASP 6.6.1 for the forces, phono3py 4.13 for three-phonon scattering and the Boltzmann equation, FourPhonon 1.3 for four-phonon scattering, and our own scripts for the sum over the three lowest branches, isotope scattering (by Tamura's formula), relaxations, force constants and T-matrix", "steps": ["The defect's spin and starting structure were taken from a separate search of ours in VASP, among several structures. By that search's energies in r²SCAN, set against HSE06's band edges, this is its stable charge for Fermi levels from 0.3 to 2.37 eV above the valence-band top, in a gap of 3.21 eV.", "It was relaxed in r²SCAN in supercells of 72 and 192 sites, and from r²SCAN's structure in HSE06 and in PBEsol in 72, each at that method's own lattice constants, in a uniform background charge, with its spin held. Since one k-point can distort a defect in the small supercell, r²SCAN relaxed it there with 3 symmetric ones, and the force that one alone then leaves was taken out of the other two methods' relaxations. Its distances and stretching constants are given for the large supercell in r²SCAN, and for the small one in the other two. ", "In each of those, force constants were calculated for the guest and its first neighbours, and for any far-moved or spin-bearing atoms and their neighbours, by moves of ±0.02 Å, with symmetry used for equivalent atoms. In r²SCAN's small supercell that was done for the nearest 18 atoms, out to about the second neighbours, and every method takes the outer ones' part from there. HSE06 and PBEsol take the change from the small supercell to the large one from r²SCAN. Further out, to about 9 Å, the change in the force constants comes from the defect's strain and the pure crystal's third-order constants.", "Each phonon's rate of scattering is the T-matrix's, which holds to all orders for one defect in an endless crystal (after Mingo and others, 2010). It's averaged over the defect's orientations, multiplied by the concentration, and added to the phonon's other rates. A rate that is given for a frequency is a weighted mean over the phonons within about 12% of it, each scaled to it as the fourth power (or within about 20% and as the square, for the pure crystal's). So near a sharp resonance it can be far from the rate at that very frequency. Mass and bonds interfere, so their separate parts don't add up to the whole. A resonance here is a frequency at which one scattering channel's phase shift rises through an odd multiple of π/2, where that channel scatters as strongly as it can. It may be sharp or very broad, and is counted only if the shift goes on by at least 0.1π before it falls back. The shifts are found with the crystal's spectrum smoothed over about 0.2% of its highest frequency, so a resonance that needs a sharper feature of that spectrum, such as a flat band's edge, isn't counted. In 200 tests on coarser grids of frequencies and wavevectors, 96% gave the same result within 3%. In the others the lowest resonance moved by up to 60%, or was found on only one grid.", "The pure crystal was relaxed in each method, at 0 K and with no thermal expansion. HSE06's was relaxed in r²SCAN with the hybrid's change in the forces and stress added, as found in a supercell of 72 atoms.", "Its harmonic force constants come from moving each atom by ±0.02 Å, in r²SCAN in a supercell of 192 atoms. HSE06's and PBEsol's are those, plus the method's own difference from r²SCAN in 72 atoms. Each supercell has one k-point, away from Γ, and a cutoff of 420 eV. The dipoles' long-range part has VASP's Born charges in PBEsol, and the electronic permittivity in r²SCAN from our DFT code. It's multiplied by 1.05 in HSE06 and 0.91 in PBEsol, as fitted to their distant force constants.", "Its third- and fourth-order constants were fitted to the forces in small, randomly shaken supercells, in r²SCAN and in PBEsol. HSE06 has no fit of its own. It takes r²SCAN's, with the third order multiplied by 0.99, the ratio of the two methods' cubic forces in one shaken supercell.", "The conductivity is the lattice's alone, with three-phonon, four-phonon and natural isotope scattering, and is a mean over directions unless one is named. Relaxation times were summed over a mesh of 10,935 wavevectors, except in the three lowest branches, which our own script summed over 6,000 distinct ones that crowd towards Γ. There the three- and four-phonon rates are interpolated, with the three-phonon ones near Γ calculated on meshes two and four times as fine. For longer waves than were calculated, both are taken to fall as the square of the frequency. What the full solution of the Boltzmann equation adds to the relaxation times' result was taken from a mesh of 2,025 wavevectors, and the tunnelling between branches was added."], "known_error": "This method missed our pass mark against measurements at 300 K. For 11 impurities that give few free carriers, r²SCAN's added thermal resistivity is typically off by a factor of 1.6, either way, where the mark was 1.5. The worst three are off by 2.5 to 3, and the conductivity itself typically by 22%. Of 21 pairs of their samples that differ clearly, 15 are in the right order. A twelfth impurity gave no result. It's much worse for dopants that give free carriers. For five in Si, 3C-SiC and GaN, the measured added resistivity is typically four times r²SCAN's, and can be far more, probably because the carriers' own scattering is left out. So these values aren't those of a crystal with that many free carriers. The change in the force constants is cut off beyond the nearest atoms, in every method alike. Against r²SCAN's own forces for a frozen sound wave, on ten dopants, that put the bonds' part of the scattering off by about 10% in the middle of the acoustic band, and by a typical factor of 1.5 (2.7 at worst) at the lowest frequencies tested, either way. Against published calculations of 12 defects, r²SCAN's added resistivity is within 40% for nine. For three shallow dopants it's about two to four times smaller than theirs, which we haven't explained."}, "results": {"r²SCAN": {"mean_conductivity_at_300_K_without_free_carriers_W_per_m_K": {"pure": 236, "1e17 per cm³": 236, "1e18 per cm³": 235, "1e19 per cm³": 228, "1e20 per cm³": 185, "1e21 per cm³": 103}, "defects_per_cm3_that_lower_it_by": {"a tenth": 3.3e+19, "half": 6.5e+20}, "with_1e20_defects_per_cm3": {"fall_at_300_K_percent": 22, "added_thermal_resistivity_at_300_K_m_K_per_kW": 1.2, "conductivity_at_300_K_with_part_of_the_scattering_W_per_m_K": {"the change of mass alone": 209, "the change of the bonds alone": 198}, "other_conductivities_W_per_m_K": {"across c, at 300 K": {"pure": 234, "with_defects": 184}, "along c, at 300 K": {"pure": 241, "with_defects": 187}, "at 200 K": {"pure": 388, "with_defects": 297}, "at 400 K": {"pure": 169, "with_defects": 136}, "at 600 K": {"pure": 106, "with_defects": 89.3}, "with boundaries that limit free paths to 20 nm, at 300 K": {"pure": 21.3, "with_defects": 19.4}, "with boundaries that limit free paths to 100 nm, at 300 K": {"pure": 61.5, "with_defects": 50.6}, "with boundaries that limit free paths to 1000 nm, at 300 K": {"pure": 147, "with_defects": 110}}, "below_which_half_of_the_heat_is_carried_by_relaxation_times_at_300_K": {"frequency_THz": {"pure": 3.5}, "free_path_nm": {"pure": 350}}, "mean_scattering_rates_of_phonons_at_300_K_per_ns": {"1 THz": {"by_the_defects": 0.01, "by_their_mass_alone": 0.0029, "by_their_bonds_alone": 0.0072, "in_the_pure_crystal": 1.3}, "1.5 THz": {"by_the_defects": 0.057, "by_their_mass_alone": 0.015, "by_their_bonds_alone": 0.04, "in_the_pure_crystal": 2.2}, "2 THz": {"by_the_defects": 0.2, "by_their_mass_alone": 0.049, "by_their_bonds_alone": 0.14, "in_the_pure_crystal": 3.9}, "3 THz": {"by_the_defects": 1.1, "by_their_mass_alone": 0.28, "by_their_bonds_alone": 0.78, "in_the_pure_crystal": 12}, "4 THz": {"by_the_defects": 4.1, "by_their_mass_alone": 1.3, "by_their_bonds_alone": 3.3, "in_the_pure_crystal": 30}, "6 THz": {"by_the_defects": 20, "by_their_mass_alone": 9.9, "by_their_bonds_alone": 14, "in_the_pure_crystal": 27}}}, "lowest_resonance": "none up to 8 THz, below which over 90% of the pure crystal's heat is carried", "the_guest's_neighbours": [{"to": "3 N", "distance_Å": 1.88, "stretching_constant_eV_per_Å2": 10.5}, {"to": "1 N", "distance_Å": 1.89, "stretching_constant_eV_per_Å2": 9.9}], "Ga's_neighbours_in_the_pure_crystal": [{"to": "4 N", "distance_Å": 1.95, "stretching_constant_eV_per_Å2": 8.2}], "principal_stiffnesses_against_moving_that_atom_alone_eV_per_Å2": {"Cr": [22.1, 24.1, 24.1], "Ga in the pure crystal": [18.7, 19.2, 19.2]}}, "HSE06": {"mean_conductivity_at_300_K_without_free_carriers_W_per_m_K": {"pure": 234, "1e17 per cm³": 234, "1e18 per cm³": 234, "1e19 per cm³": 227, "1e20 per cm³": 187, "1e21 per cm³": 107}, "defects_per_cm3_that_lower_it_by": {"a tenth": 3.6e+19, "half": 7.5e+20}, "with_1e20_defects_per_cm3": {"fall_at_300_K_percent": 20, "added_thermal_resistivity_at_300_K_m_K_per_kW": 1.1, "conductivity_at_300_K_with_part_of_the_scattering_W_per_m_K": {"the change of mass alone": 210, "the change of the bonds alone": 199}, "other_conductivities_W_per_m_K": {"across c, at 300 K": {"pure": 235, "with_defects": 188}, "along c, at 300 K": {"pure": 234, "with_defects": 185}, "at 200 K": {"pure": 390, "with_defects": 303}, "at 400 K": {"pure": 167, "with_defects": 136}, "at 600 K": {"pure": 104, "with_defects": 89.0}, "with boundaries that limit free paths to 20 nm, at 300 K": {"pure": 21.5, "with_defects": 19.5}, "with boundaries that limit free paths to 100 nm, at 300 K": {"pure": 60.9, "with_defects": 50.4}, "with boundaries that limit free paths to 1000 nm, at 300 K": {"pure": 144, "with_defects": 109}}, "below_which_half_of_the_heat_is_carried_by_relaxation_times_at_300_K": {"frequency_THz": {"pure": 3.4}, "free_path_nm": {"pure": 370}}, "mean_scattering_rates_of_phonons_at_300_K_per_ns": {"1 THz": {"by_the_defects": 0.0096, "by_their_mass_alone": 0.0028, "by_their_bonds_alone": 0.0067, "in_the_pure_crystal": 1.2}, "1.5 THz": {"by_the_defects": 0.053, "by_their_mass_alone": 0.014, "by_their_bonds_alone": 0.037, "in_the_pure_crystal": 2.1}, "2 THz": {"by_the_defects": 0.18, "by_their_mass_alone": 0.046, "by_their_bonds_alone": 0.13, "in_the_pure_crystal": 3.9}, "3 THz": {"by_the_defects": 1.0, "by_their_mass_alone": 0.26, "by_their_bonds_alone": 0.73, "in_the_pure_crystal": 12}, "4 THz": {"by_the_defects": 3.5, "by_their_mass_alone": 1.2, "by_their_bonds_alone": 2.9, "in_the_pure_crystal": 30}, "6 THz": {"by_the_defects": 20, "by_their_mass_alone": 9.6, "by_their_bonds_alone": 14, "in_the_pure_crystal": 29}}}, "lowest_resonance": "none up to 8 THz, below which over 90% of the pure crystal's heat is carried", "the_guest's_neighbours": [{"to": "4 N", "distance_Å": 1.87, "stretching_constant_eV_per_Å2": 10.3}], "Ga's_neighbours_in_the_pure_crystal": [{"to": "3 N", "distance_Å": 1.94, "stretching_constant_eV_per_Å2": 8.1}, {"to": "1 N", "distance_Å": 1.95, "stretching_constant_eV_per_Å2": 7.6}], "principal_stiffnesses_against_moving_that_atom_alone_eV_per_Å2": {"Cr": [22.7, 24.8, 24.8], "Ga in the pure crystal": [18.4, 19.4, 19.4]}}, "PBEsol": {"mean_conductivity_at_300_K_without_free_carriers_W_per_m_K": {"pure": 221, "1e17 per cm³": 221, "1e18 per cm³": 220, "1e19 per cm³": 213, "1e20 per cm³": 173, "1e21 per cm³": 94.5}, "defects_per_cm3_that_lower_it_by": {"a tenth": 3.3e+19, "half": 6.3e+20}, "with_1e20_defects_per_cm3": {"fall_at_300_K_percent": 22, "added_thermal_resistivity_at_300_K_m_K_per_kW": 1.3, "conductivity_at_300_K_with_part_of_the_scattering_W_per_m_K": {"the change of mass alone": 197, "the change of the bonds alone": 182}, "other_conductivities_W_per_m_K": {"across c, at 300 K": {"pure": 220, "with_defects": 172}, "along c, at 300 K": {"pure": 223, "with_defects": 174}, "at 200 K": {"pure": 367, "with_defects": 279}, "at 400 K": {"pure": 157, "with_defects": 127}, "at 600 K": {"pure": 97.0, "with_defects": 82.7}, "with boundaries that limit free paths to 20 nm, at 300 K": {"pure": 20.6, "with_defects": 18.7}, "with boundaries that limit free paths to 100 nm, at 300 K": {"pure": 58.6, "with_defects": 48.0}, "with boundaries that limit free paths to 1000 nm, at 300 K": {"pure": 138, "with_defects": 103}}, "below_which_half_of_the_heat_is_carried_by_relaxation_times_at_300_K": {"frequency_THz": {"pure": 3.4}, "free_path_nm": {"pure": 350}}, "mean_scattering_rates_of_phonons_at_300_K_per_ns": {"1 THz": {"by_the_defects": 0.013, "by_their_mass_alone": 0.0031, "by_their_bonds_alone": 0.01, "in_the_pure_crystal": 1.3}, "1.5 THz": {"by_the_defects": 0.074, "by_their_mass_alone": 0.016, "by_their_bonds_alone": 0.055, "in_the_pure_crystal": 2.4}, "2 THz": {"by_the_defects": 0.26, "by_their_mass_alone": 0.053, "by_their_bonds_alone": 0.19, "in_the_pure_crystal": 4.1}, "3 THz": {"by_the_defects": 1.5, "by_their_mass_alone": 0.31, "by_their_bonds_alone": 1.1, "in_the_pure_crystal": 13}, "4 THz": {"by_the_defects": 6.2, "by_their_mass_alone": 1.5, "by_their_bonds_alone": 5.8, "in_the_pure_crystal": 33}, "6 THz": {"by_the_defects": 22, "by_their_mass_alone": 10, "by_their_bonds_alone": 17, "in_the_pure_crystal": 29}}}, "lowest_resonance": "none up to 7.8 THz, below which over 90% of the pure crystal's heat is carried", "the_guest's_neighbours": [{"to": "4 N", "distance_Å": 1.87, "stretching_constant_eV_per_Å2": 10.2}], "Ga's_neighbours_in_the_pure_crystal": [{"to": "4 N", "distance_Å": 1.95, "stretching_constant_eV_per_Å2": 7.9}], "principal_stiffnesses_against_moving_that_atom_alone_eV_per_Å2": {"Cr": [21.3, 23.1, 23.1], "Ga in the pure crystal": [17.7, 18.4, 18.4]}}}, "agreement": "At 300 K, 1e20 of these defects per cm³ lower the mean conductivity by 22% in r²SCAN, 20% in HSE06 and 22% in PBEsol. So the methods agree closely on the added resistivity, whose largest value is 1.16 times the smallest. Beside that of the Ga that it replaces, the guest's mean stiffness is 23% higher in r²SCAN, 26% higher in HSE06 and 24% higher in PBEsol. In r²SCAN the changes of mass and of the bonds scatter about equally; in HSE06 and PBEsol the change of the bonds alone scatters more than that of mass. None of them has a resonance in the range that was searched.", "structure": {"host": {"cell_in_Å": {"r²SCAN": {"a": 3.189, "c": 5.193}, "HSE06": {"a": 3.184, "c": 5.18}, "PBEsol": {"a": 3.181, "c": 5.182}}, "sites_in_r²SCAN": [["Ga", "2b", 0.3333, 0.6667, 0.0], ["N", "2b", 0.3333, 0.6667, 0.3768]], "starting_structure": "a calculated one from the Materials Project"}, "the_guest's_place_in_r²SCAN_as_fractions_of_the_cell": [0.332, 0.666, 0.996], "nearby_atoms_in_r²SCAN_in_Å_from_the_guest_with_x_along_a_and_y_in_the_plane_of_a_and_b": [["Cr", 0.0, 0.0, 0.0], ["N", 1.55, -0.89, -0.6], ["N", 0.0, 1.78, -0.6], ["N", -1.54, -0.89, -0.6], ["N", 0.0, 0.0, 1.89], ["Ga", 1.59, -0.92, -2.6], ["Ga", 0.0, 1.84, -2.6], ["Ga", -1.59, -0.92, -2.6], ["Ga", -1.61, 2.77, 0.03], ["Ga", 1.59, -2.78, 0.03], ["Ga", -3.2, 0.02, 0.03], ["Ga", -1.59, -2.78, 0.03], ["Ga", 1.61, -0.93, 2.61], ["Ga", 0.0, 1.86, 2.61], ["Ga", 3.21, 0.02, 0.03], ["Ga", 1.62, 2.77, 0.03], ["Ga", -1.61, -0.93, 2.61], ["N", 0.0, 0.0, -3.22]]}, "notes": {"on all the methods": ["These values are for this defect alone, spread at random, with no clusters or precipitates. The higher concentrations may be far more than the crystal can dissolve.", "A charged defect comes with free carriers or with other defects that balance its charge, and their own scattering is left out, as is any heat that carriers conduct. For a shallow dopant, the free carriers can scatter more than the dopant does.", "The charge's pull on the ions is included only within the supercell. In 16 tests in r²SCAN, carrying it on to 11 Å by Coulomb's law typically raised the added resistivity by about 10% (from −4 to +21%), so it's probably a little low here, unless other charges screen that pull. The rates at the lowest frequencies typically rose by half, and at most nearly threefold, while some others fell. In 56 more tests it moved the lowest resonance by over 10% in about a tenth, and at most by a factor of two.", "Scattering by the defect's spin, or by its hopping between equivalent distortions, is left out.", "Spin–orbit coupling is left out.", "In r²SCAN, the added resistivity at 1e20 per cm³ changes by 1.3% without the finest mesh of wavevectors, by relaxation times, and by 17% if the second neighbours' own force constants come from the strain alone. So the change in the bonds reaches far, and some of it probably lies beyond the atoms that were moved.", "In the small supercell, one k-point leaves a force of up to 0.11 eV/Å in r²SCAN on the structure that was relaxed with several. So the defect feels its periodic images strongly there, and the other methods' differences from r²SCAN are less sure.", "The pure crystal's own force constants and scattering rates were calculated once beforehand, in 599 core-hours, which the runs below leave out.", "VASP prints its BRMIX warning once in a charged cell's first, rough run, since that starts from neutral atoms' density. That one is harmless."]}, "run_times": ["r²SCAN relaxation in VASP, 2 runs (72 to 192 atoms): 1,632 to 5,385 s each on 32 vCPUs (AMD EPYC).", "r²SCAN relaxation in VASP (72 atoms): 330 s on 16 vCPUs (AMD EPYC).", "r²SCAN force constants in VASP, 7 runs (72 atoms): 967 to 2,486 s each on 16 vCPUs (AMD EPYC, Intel Xeon).", "the change in the force constants, and the supercell's stability, 4 runs: 1 to 3 s each on 4 vCPUs (AMD EPYC, Intel Xeon).", "r²SCAN force constants in VASP, 3 runs (192 atoms): 6,960 to 13,651 s each on 32 vCPUs (AMD EPYC).", "the T-matrix, and the Boltzmann equation in phono3py, 3 runs: 160 to 293 s each on 16 vCPUs (AMD EPYC, Intel Xeon).", "the scattering's phase shifts, for any resonances, 3 runs: 68 to 77 s each on 16 vCPUs (AMD EPYC).", "HSE06 relaxation in VASP (72 atoms): 2,153 s on 32 vCPUs (AMD EPYC).", "HSE06 single point, with the orbitals' phases, in VASP (72 atoms): 958 s on 32 vCPUs (AMD EPYC).", "HSE06 force constants in VASP, 3 runs (72 atoms): 2,668 to 3,820 s each on 32 vCPUs (AMD EPYC, Intel Xeon).", "PBEsol relaxation in VASP (72 atoms): 802 s on 16 vCPUs (AMD EPYC).", "PBEsol force constants in VASP (72 atoms): 2,757 s on 16 vCPUs (AMD EPYC)."]}